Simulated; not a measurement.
{"subject": "Diffusion of one Mg adatom on bare TiN(100)", "series": ["Adatoms on bare TiN(100), in which the adatom changes", "Mg adatoms on bare faces of compounds and semiconductors, in which the substrate changes"], "substrate": "The cell has Ti₃₆N₃₆ and one adatom, in 8.96 × 8.96 Å at 90°, and is 21.9 Å high. The slab was cut from the bulk crystal, with 4 atomic layers. The lowest 2 are held at the bulk's places. Its lattice constants are r²SCAN+rVV10's. The clean slab was relaxed in each semilocal method, also from one random shake, which found nothing lower by over 0.02 eV.", "method": {"r²SCAN+rVV10": "Plane-wave PAW in the DFT code, with a cutoff of 510 eV (the middle of a smooth one), 4 × 4 k-points shifted off Γ, Gaussian smearing of 0.15 eV extrapolated to zero, and a dipole correction. Sites and saddles were run without spin, unless a test of each found a lower magnetic state. Each site and saddle is converged to 0.03 eV/Å on DFT's own forces, and each saddle's DFT curvature along its path is negative or nearly zero, unless a doubt says otherwise. Forces had an SCF tolerance of 1e-6 eV an atom, which is looser than the default. Each energy had the default, and the program's search for lower electronic states.", "rev-vdW-DF2": "Converged in the same way in the same cell, with a cutoff of 510 eV. r²SCAN+rVV10's points didn't give its barriers, so it had a search of its own, from those paths.", "RPBE": "Converged in the same way in the same cell, with a cutoff of 510 eV. Its points began at r²SCAN+rVV10's, and it had no search of its own for other sites or paths.", "search": "The learned potential PET-MAD-S v1.6.0 and then PET-OMAD-S v1.0.0, corrected to this case's 40 r²SCAN+rVV10 points, proposed the structures. From 6 unlike places it found 2 sites and traced 2 paths between sites. Exchange with the surface's atoms isn't covered. Every energy here is DFT's, but which sites a saddle joins, and the stability of each point in other directions, rest on that corrected potential.", "left_out": "The energies have no zero-point or thermal part, and no spin–orbit coupling. The cell is neutral, and the surface has no defects but those named."}, "known_errors": ["Against 87 measured barriers on flat faces, mostly of metals, r²SCAN+rVV10's median error is 26% (0.08 eV), more often too high than too low, which misses our mark of 20%. Between cases that share an adatom or a substrate and differ by over 0.1 eV, it has the right order in 169 of 186 pairs, with a mean error of 47% of the mean difference. The measurements have errors too, and those of different laboratories sometimes differ severalfold. Only 9 of them aren't on metals (Ge(001), Si(001), TiO2(110), graphene), and there the median error is 31% (0.09 eV), or 26% in PBEsol.", "Against 26 measured adsorption energies of metal atoms, nearly all on metals, r²SCAN+rVV10's median error is 26% (0.53 eV; always guessing the measured median gives 15%), and it binds too strongly in 21. That misses our mark of 10%.", "A harder search from other starts, begun on another potential, was made for 19 random cases of this sort (4 slower ones, on the less symmetric faces above all, had not ended, and may do worse). It changed 1 of 18 barriers by over 0.03 eV (+0.12 eV), and 3 more had a value in only one of the searches. Rearranged structures are only met by chance, and it met one over 0.1 eV below the usual search's lowest in 4 of those cases. In one its lowest site was 0.1 eV (3%) lower.", "Thicker or wider slabs of this sort weren't tried with an adatom."], "meanings": "An adsorption energy is from the clean slab and the free atom, and is negative where the atom binds. A barrier for hopping is the highest saddle on the lowest route that was found from the adatom's lowest site to a copy of it, less that site's energy. A structure counts as rearranged, and not as a site, if an atom of the slab has left its place, or if the adatom lies over 2 Å below where it would touch the slab from above (by covalent radii).", "doubts": ["Some of these results are doubtful; see the notes after them."], "energies_eV": {"barrier for hopping, in the easiest direction": {"r²SCAN+rVV10": 0.329, "rev-vdW-DF2": 0.199, "RPBE": 0.144}, "adsorption energy": {"r²SCAN+rVV10": -0.831, "rev-vdW-DF2": -0.614, "RPBE": -0.242}}, "agreement_between_methods": ["The barrier for hopping spans 0.185 eV among these 3 methods, or 83% of their mean size.", "The adsorption energy spans 0.589 eV among these 3 methods, or 105% of their mean size.", "They agree on the sign of each energy that more than one of them gives."], "rates_per_second": {"about": "At 25, 100, 250 and 400 °C, for crossing one copy of that saddle from the site that its barrier counts from, by transition-state theory with no tunnelling or recrossing. Every method takes r²SCAN+rVV10's prefactors, which treat the adatom alone, on a held slab, as a quantum harmonic oscillator. The prefactors haven't been checked against measurements, and an error of 0.1 eV in a barrier changes a rate 49-fold at 25 °C and 5.6-fold at 400 °C.", "hopping, in the easiest direction": {"prefactor": "8.6e12, 8.5e12, 8.3e12, 8.3e12 (from vibrations of 3.0, 3.0 and 6.6 THz at the site, and 2.3 and 3.1 THz across the saddle)", "note": "The barrier is under 3 kT from 400 °C in RPBE. The motion is then no longer by separate hops, and the rate is only a scale.", "r²SCAN+rVV10": "2.4e7, 3.0e8, 5.6e9, 2.8e10", "rev-vdW-DF2": "3.7e9, 1.7e10, 1.0e11, 2.7e11", "RPBE": "3.2e10, 9.6e10, 3.4e11, 6.9e11", "fastest_over_slowest": "1.3e3, 3.2e2, 61, 24"}}, "routes_in_r²SCAN+rVV10": {"barrier for hopping, in the easiest direction": "Routes of this height span the whole plane. On the corrected potential one of them has 1 move, of 3.0 Å, and advances by (3.0, 0.0) Å."}, "sites_and_saddles_in_r²SCAN+rVV10": {"lowest site": {"nearest_neighbours_A": "1 N at 2.16, 2 Ti at 3.13, 2 Ti at 3.14", "height_over_the_clean_slab's_outermost_atom_A": 2.16, "most_displaced_atom_of_the_slab": "Ti, by 0.06 Å", "adatom's_Bader_charge_e": 0.43, "adatom's_Hirshfeld_moment_muB": 0.0, "change_in_the_work_function_eV": 0.79, "atoms_around_the_adatom_A": "Mg 0.00 0.00 0.00; N 0.00 0.00 -2.16; Ti -1.52 1.51 -2.29; Ti 1.52 1.52 -2.29; Ti -1.52 -1.52 -2.29; Ti 1.52 -1.52 -2.29; N 0.00 3.00 -2.19; N -3.00 0.00 -2.19; N 3.00 0.00 -2.19; N 0.00 -3.00 -2.19"}, "saddle of the hop": {"energy_over_the_lowest_site_eV": 0.329, "nearest_neighbours_A": "2 N at 2.96, 2 Ti at 3.08", "height_over_the_clean_slab's_outermost_atom_A": 2.55, "most_displaced_atom_of_the_slab": "Ti, by 0.03 Å", "adatom's_Bader_charge_e": 0.22, "adatom's_Hirshfeld_moment_muB": 0.0, "change_in_the_work_function_eV": 0.4, "adatom's_rough_share_of_the_motion_along_the_path": 0.99, "atoms_around_the_adatom_A": "Mg 0.00 0.00 0.00; N -1.51 0.00 -2.55; N 1.51 0.00 -2.55; Ti 0.00 -1.52 -2.68; Ti 0.00 1.52 -2.68; N -1.50 -2.99 -2.56; N 1.50 -2.99 -2.56; N -1.50 2.99 -2.56; N 1.50 2.99 -2.56"}}, "in_the_other_searches": {"rev-vdW-DF2": {"lowest site": {"nearest_neighbours_A": "1 N at 2.21, 4 Ti at 3.18", "size_of_the_adatom's_moment_muB": 0.0}, "saddle of the easiest hop": {"nearest_neighbours_A": "2 N at 3.03, 2 Ti at 3.15", "size_of_the_adatom's_moment_muB": 0.0}}}, "clean_surface": {"work_function_eV": {"r²SCAN+rVV10": 2.79, "rev-vdW-DF2": 3.18, "RPBE": 2.71}, "top_layer's_d_band_centre_from_the_Fermi_level_eV": {"r²SCAN+rVV10": {"Ti": 0.83}}}, "free_atom": {"moment_muB": {"r²SCAN+rVV10": 0.0, "rev-vdW-DF2": 0.0, "RPBE": 0.0}}, "notes_on_the_results": {"doubts": ["The search in rev-vdW-DF2 ended with a site or path that DFT hadn't converged and that might change a barrier.", "For the lowest site and saddle of the hop, the program warned in r²SCAN+rVV10 that some electron density remains in the middle of the vacuum.", "For the clean slab, the program warned in r²SCAN+rVV10 that it couldn't rule out a lower magnetic state.", "For the lowest site and saddle of the hop, the program warned in rev-vdW-DF2 that some electron density remains in the middle of the vacuum.", "For the lowest site and saddle of the hop, the program warned in RPBE that some electron density remains in the middle of the vacuum."]}, "run_times": ["r²SCAN+rVV10 relaxation of a clean slab (72 atoms): 568 s on 16 vCPUs (AMD EPYC).", "search for sites and paths on the learned potential PET-MAD-S v1.6.0 (73 atoms): 55 s on 8 vCPUs (AMD EPYC).", "r²SCAN+rVV10 single points that steer the search in the DFT code, 2 runs (73 atoms): 90 to 350 s each on 16 vCPUs (AMD EPYC, Intel Xeon).", "search for sites and paths on the learned potential PET-OMAD-S v1.0.0, corrected to the DFT points so far, 11 runs (73 atoms): 79 to 347 s each on 8 vCPUs (AMD EPYC, Intel Xeon).", "r²SCAN+rVV10 points that settle a minimum, and its search for lower states, in the DFT code, 3 runs (73 atoms): 856 to 1,081 s each on 16 vCPUs (AMD EPYC, Intel Xeon).", "r²SCAN+rVV10 points that settle a saddle, and its search for lower states, in the DFT code, 2 runs (73 atoms): 3,565 to 4,213 s each on 16 vCPUs (Intel Xeon).", "r²SCAN+rVV10 single point of a clean slab, with the search for lower states, in the DFT code (72 atoms): 603 s on 16 vCPUs (AMD EPYC).", "r²SCAN+rVV10 states of a free atom in the DFT code (1 atoms): 47 s on 8 vCPUs (AMD EPYC).", "r²SCAN+rVV10 single points for the adatom's vibrations in the DFT code, 2 runs (73 atoms): 256 to 275 s each on 16 vCPUs (AMD EPYC, AMD EPYC 9755).", "rev-vdW-DF2 relaxation of a clean slab, 2 runs (72 atoms): 22 to 269 s each on 16 vCPUs (AMD EPYC).", "rev-vdW-DF2 single point of a clean slab, with the search for lower states, in the DFT code (72 atoms): 230 s on 16 vCPUs (AMD EPYC).", "rev-vdW-DF2 states of a free atom in the DFT code (1 atoms): 17 s on 8 vCPUs (AMD EPYC).", "rev-vdW-DF2 points that settle a minimum, and its search for lower states, in the DFT code, 4 runs (73 atoms): 304 to 853 s each on 16 vCPUs (AMD EPYC, Intel Xeon).", "rev-vdW-DF2 points that settle a saddle, and its search for lower states, in the DFT code, 3 runs (73 atoms): 230 to 3,398 s each on 16 vCPUs (Intel Xeon).", "rev-vdW-DF2 single points that steer the search in the DFT code, 2 runs (73 atoms): 163 to 481 s each on 16 vCPUs (Intel Xeon).", "RPBE relaxation of a clean slab, 2 runs (72 atoms): 26 to 219 s each on 16 vCPUs (AMD EPYC).", "RPBE single point of a clean slab, with the search for lower states, in the DFT code (72 atoms): 207 s on 16 vCPUs (AMD EPYC).", "RPBE states of a free atom in the DFT code (1 atoms): 10 s on 8 vCPUs (AMD EPYC).", "RPBE points that settle a minimum, and its search for lower states, in the DFT code (73 atoms): 707 s on 16 vCPUs (Intel Xeon).", "RPBE points that settle a saddle, and its search for lower states, in the DFT code (73 atoms): 1,871 s on 16 vCPUs (Intel Xeon)."]}